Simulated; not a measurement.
{"formula": "LaInTe2", "space_group": "Amm2", "property": "Seebeck coefficient against doping and temperature", "of": {"carriers": "holes"}, "method": {"name": "Boltzmann equation at a constant relaxation time, on r²SCAN's bands with spin–orbit coupling and without rVV10", "program": "The DFT code and BoltzTraP2 26.3.1", "known_error": "In our tests on 18 doped crystals with gaps under 1 eV in r²SCAN, it missed 76 measured coefficients by 24 μV/K in the median, and nine in ten by under 100."}, "notes": ["BoltzTraP2 interpolated the bands from 735 k-points that symmetry leaves distinct, and misses further points near the edges by about 1 meV.", "Each mass is that of one parabolic band with as many holes and the same conductivity or Seebeck coefficient. Those are of the holes alone, and count the undoped crystal's own among them.", "While one sign of carrier conducts, the coefficient depends on how the relaxation time changes with energy, and not on its length. The second set of values has scattering in proportion to the density of states, which in doped crystals missed measurements by more, nearly always falling short, and sometimes had the wrong sign.", "Doping only moves the Fermi level in the static crystal's bands, which is crude at 10²¹ per cm³. Phonon drag and polarons are left out, and whether the crystal can be so doped or so heated isn't calculated."], "caution": "Some of these results are doubtful; see the notes after them.", "structure": {"cell": {"a": 4.653, "b": 4.427, "c": 12.048}, "sites": [["La", "2a", 0, 0, 0], ["In", "2b", 0.5, 0, 0.1981], ["Te", "2a", 0, 0, 0.7104], ["Te", "2b", 0.5, 0, 0.4344]], "relaxed_in": "r²SCAN+rVV10", "starting_structure": "a calculated one from the Alexandria database"}, "values": {"net_doping_per_cm3": [1e+18, 1e+19, 1e+20, 1e+21], "seebeck_coefficient_microvolt_per_K": {"300 K": [431, 244, 80, 33], "600 K": [-32, 248, 138, 63], "900 K": [-37, 59, 178, 89]}, "seebeck_coefficient_with_scattering_by_density_of_states_microvolt_per_K": {"300 K": [395, 208, 55, -5], "600 K": [4, 218, 99, -4], "900 K": [17, 83, 124, 5]}, "seebeck_coefficient_by_axis_microvolt_per_K": {"a": {"300 K": [420, 238, 71, 40], "600 K": [-141, 197, 128, 72], "900 K": [-120, -30, 165, 98]}, "b": {"300 K": [441, 250, 88, 27], "600 K": [153, 296, 145, 54], "900 K": [88, 167, 185, 80]}, "c": {"300 K": [432, 242, 82, 37], "600 K": [74, 282, 156, 74], "900 K": [22, 124, 212, 102]}}, "conductivity_over_relaxation_time_1e18_per_ohm_m_s": {"300 K": [0.086, 0.87, 9.2, 67], "600 K": [0.56, 1.0, 8.7, 66], "900 K": [2.4, 2.4, 8.4, 64]}, "conductivity_over_relaxation_time_by_axis_1e18_per_ohm_m_s": {"a": {"300 K": [0.13, 1.3, 12, 85], "600 K": [1.1, 1.5, 11, 84], "900 K": [4.2, 3.9, 11, 83]}, "b": {"300 K": [0.12, 1.2, 14, 100], "600 K": [0.59, 1.5, 14, 100], "900 K": [2.7, 3.1, 14, 98]}, "c": {"300 K": [0.0092, 0.093, 0.95, 13], "600 K": [0.048, 0.11, 0.97, 12], "900 K": [0.23, 0.25, 1.0, 12]}}, "undoped_seebeck_coefficient_microvolt_per_K": {"300 K": -228, "600 K": -100, "900 K": -48}, "undoped_seebeck_coefficient_with_scattering_by_density_of_states_microvolt_per_K": {"300 K": -191, "600 K": -53, "900 K": 9}, "undoped_seebeck_coefficient_by_axis_microvolt_per_K": {"a": {"300 K": -361, "600 K": -197, "900 K": -129}, "b": {"300 K": 86, "600 K": 88, "900 K": 77}, "c": {"300 K": -26, "600 K": 1, "900 K": 10}}, "undoped_conductivity_over_relaxation_time_1e18_per_ohm_m_s": {"300 K": 0.015, "600 K": 0.58, "900 K": 2.4}, "undoped_conductivity_over_relaxation_time_by_axis_1e18_per_ohm_m_s": {"a": {"300 K": 0.032, "600 K": 1.1, "900 K": 4.2}, "b": {"300 K": 0.013, "600 K": 0.56, "900 K": 2.6}, "c": {"300 K": 0.0012, "600 K": 0.047, "900 K": 0.23}}, "undoped_carriers_of_each_sign_per_cm3": {"300 K": 5.8e+16, "600 K": 2.5e+18, "900 K": 1.2e+19}, "fermi_level_below_the_valence_band_top_eV": {"300 K": [-0.07, 0.0, 0.12, 0.49], "600 K": [-0.13, -0.06, 0.1, 0.47], "900 K": [-0.13, -0.1, 0.07, 0.45]}, "conductivity_mass_in_electron_masses": {"300 K": [0.33, 0.32, 0.31, 0.42], "600 K": [0.32, 0.32, 0.32, 0.43], "900 K": [0.33, 0.33, 0.34, 0.44]}, "seebeck_mass_in_electron_masses": {"300 K": [0.66, 0.65, 0.6, 1.1], "600 K": [0.61, 0.61, 0.59, 1.1], "900 K": [0.62, 0.62, 0.62, 1.0]}, "highest_power_factor_over_relaxation_time_1e10_W_per_m_K2_s": {"300 K": 7.3, "600 K": 26, "900 K": 51}, "doping_at_that_power_factor_per_cm3": {"300 K": 1e+21, "600 K": 1e+21, "900 K": 1e+21}, "seebeck_coefficient_at_that_power_factor_microvolt_per_K": {"300 K": 33, "600 K": 63, "900 K": 89}, "with_a_coefficient_of_at_least_100_microvolt_per_K": {"highest_power_factor_over_relaxation_time_1e10_W_per_m_K2_s": {"300 K": 6.8, "600 K": 17, "900 K": 40}, "doping_at_that_power_factor_per_cm3": {"300 K": 4e+19, "600 K": 9e+19, "900 K": 6e+20}, "seebeck_coefficient_at_that_power_factor_microvolt_per_K": {"300 K": 134, "600 K": 146, "900 K": 101}}, "gap_of_these_bands_eV": 0.29}, "ground_state": {"method": "r²SCAN+rVV10", "program": "dft", "energy_above_hull_meV_per_atom": 0, "magnetic_order": "none"}, "notes_on_the_results": {"notes": ["The undoped crystal's own electrons and holes change the coefficient by 10 μV/K or more up to 10¹⁹ per cm³ at 600 K and up to 10²⁰ at 900 K, and the second set's often at heavier doping and lower temperature too. Those values, of which some even have their sign reversed, hang on the gap, and on giving electrons and holes the same relaxation time. r²SCAN usually makes a gap too narrow. HSE06 gives these bands a gap of 0.41 eV.", "The bands have a gap of 0.29 eV, against a gap of 0.31 eV without spin–orbit coupling. r²SCAN puts empty f bands too low and filled ones too high, so these results would be unreliable if the narrow f bands of La lay near a band edge, which this calculation doesn't tell.", "Within 0.3 eV of their top, the valence bands have maxima at the zone-boundary point k = (0.5, 0, 1) (one valley) and at a point near k = (0, 0.46, 0) (2 valleys, in one spin–orbit branch, 0.26 eV lower). Here k is in the reciprocal axes of the conventional cell. Valleys with a barrier of under 15 meV between them count as one. Where the coupling parts the spins, a valley that is named for a point may lie beside it.", "The undoped values hang on the gap, and the coefficient above all on the assumption that electrons and holes have the same relaxation time. At 900 K the two sets disagree even in its sign, so the bands alone don't settle it. At 300 K they hold only for a perfect crystal, since a real one's defects can outnumber so few carriers.", "The values without an axis are for grains of all orientations side by side. It can conduct under 5% as well along c as it does at best, so the coefficient there is of little use, and a few carriers of the other sign can set it.", "The highest power factor is sought among the dopings of 10¹⁷ to 10²¹ per cm³ that give the coefficient the carriers' own sign, and leave the Fermi level within 0.5 eV of the gap. At 300, 600 and 900 K it is still rising at one of those limits. At 300, 600 and 900 K its coefficient is under 100 μV/K in size, so the carriers' own conduction of heat would leave a poor thermoelectric.", "The remaining notes are on the crystal's structure and ground state.", "In r²SCAN+rVV10, a gap as narrow as this crystal's is often half the real one, or less."]}, "run_times": {"this_property": ["r²SCAN single point, 2 runs (4 atoms): 7 s (72 k-points) and 12 s (324 k-points) on 4 vCPUs (AMD EPYC).", "r²SCAN single point with band energies, 4 runs (4 atoms, 200 k-points): from 8 s (bands at 7 k-points) to 20 s (bands at 192 k-points) on 4 vCPUs (AMD EPYC), summing to 48 s.", "r²SCAN+SOC single point with band energies, 4 runs (4 atoms, 160 k-points): from 10 s (bands at 70 k-points) to 25 s (bands at 257 k-points) on 16 vCPUs (AMD EPYC), summing to 69 s.", "BoltzTraP2, band interpolation and Boltzmann transport (4 atoms, 8 bands, 735 irreducible k-points): 30 s on 4 vCPUs (Intel Xeon).", "BoltzTraP2, band interpolation and search for valleys (4 atoms, 8 bands, 735 irreducible k-points): 25 s on 4 vCPUs (Intel Xeon).", "Together these used 27 vCPU-minutes."]}}